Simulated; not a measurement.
{"formula": "Zr4CoNiP2", "space_group": "Pm", "property": "magnetic ground state among collinear orders", "method": {"name": "r²SCAN", "program": "dft", "known_error": "On metals of V to Ni other than oxides and halides in our tests, it told rightly whether a magnet has a net moment or is an antiferromagnet in 82 of 96, made strong magnets' net moments 14% too large on average, and gave moments to 13 of 22 that have no magnetic order. Its competing phases and elements may have used any of our builds. Put on one zero, their energies agreed within 0.13 meV per atom in nine of ten, but about one magnetic run in fifty ended in another state."}, "notes": ["The moments are spins alone, and a site's is that within a sphere whose radius is about 0.4 of its atom's shortest bond.", "A label such as Zr1 counts that element's sites, in the structure's order.", "r²SCAN puts the magnetic metals Cr, Fe and Co too low in energy beside many of their compounds, so one that has been made can seem unstable, most of all where that element is among its competing phases.", "Plain r²SCAN's moments in the antiferromagnetic metals that we tested were about right where the measured ones are large, but 1 to 2 μB too high where those are about 2 μB or less. Plain r²SCAN also gives moments, small or large, to many metals that have no magnetic order."], "caution": "Some of these results are doubtful; see the notes after them.", "structure": {"cell": {"a": 5.244, "b": 3.632, "c": 7.463, "beta": 109.93}, "sites": [["Zr", "1a", 0, 0, 0], ["Zr", "1a", 0.4911, 0, 0.4953], ["Zr", "1b", 0.0704, 0.5, 0.6491], ["Zr", "1b", 0.5568, 0.5, 0.1346], ["Co", "1a", 0.4217, 0, 0.8649], ["Ni", "1b", 0.1333, 0.5, 0.2817], ["P", "1a", 0.9232, 0, 0.3591], ["P", "1b", 0.6379, 0.5, 0.7814]], "relaxed_in": "r²SCAN", "starting_structure": "a calculated one from the Open Quantum Materials Database"}, "values": {"magnetic_order": "antiferromagnetic", "kind_of_order_is_decided_in_this_method": true, "net_moment_μB_per_formula_unit": 0.0, "site_moments_μB": {"Zr1": [0.07, -0.07], "Co": [0.92, -0.92]}, "list_of_orders": [{"order": "the ground state's order (spins opposed in all of the Co–Co pairs at 3.63 Å, all at 5.24 Å and none at 7.45 Å)", "energy_meV_per_magnetic_atom": -14.1}, {"order": "spins opposed in all of the Co–Co pairs at 3.63 Å, all at 5.24 Å and half at 7.45 Å", "energy_meV_per_magnetic_atom": -10.8}, {"order": "spins opposed in all of the Co–Co pairs at 3.63 Å, all at 5.24 Å and all at 7.45 Å (0.7 μB on Co)", "energy_meV_per_magnetic_atom": -8.2}, {"order": "spins opposed in all of the Co–Co pairs at 3.63 Å, none at 5.24 Å and all at 7.45 Å (0.6 μB on Co)", "energy_meV_per_magnetic_atom": -2.4}, {"order": "no moments", "energy_meV_per_magnetic_atom": 0}]}, "ground_state": {"method": "r²SCAN", "program": "dft", "energy_above_hull_meV_per_atom": 3}, "notes_on_the_results": {"notes": ["By their coarse meshes of k-points, the list's energies can be several meV off.", "Spins are opposed in all of the Co–Co pairs at 3.63 Å and in all at 5.24 Å. The spins form alternating (110) layers, 2.9 Å apart.", "This is the lowest state found from 11 collinear starts. The list's distances and energies, per Co, are from rougher runs with fewer k-points, on the structure relaxed from parallel spins. With the two compared states relaxed and with the full k-points, this state lies 18.2 meV per Co below the state without moments. The list leaves out further states, from −0.8 up.", "By our own fit to the orders' energies, the couplings compete. So a non-collinear order, which this search leaves out, may be lower."]}}